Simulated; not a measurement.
{"formula": "La2PdSn3", "space_group": "Pmm2", "property": "relaxed structure and formation energy", "method": {"name": "r²SCAN", "program": "dft", "known_error": "On alloys and other crystals with few anions or none in our tests, it missed measured formation enthalpies by 0.05 eV per atom and volumes by 1.5% on average. Its competing phases and elements may have used any of our builds. Put on one zero, their energies agreed within 0.13 meV per atom in nine of ten, but about one magnetic run in fifty ended in another state."}, "notes": ["A learned potential took the relaxation's first steps, and DFT finished it. No distortion of lower symmetry was looked for, except any that an order of spins or orbitals brings, so the crystal may be unstable against one.", "The values with spin–orbit coupling rest on a further run, with no atom moved. All the others leave it out.", "The hull is built from a list of measured and predicted phases of these elements, in the same method. Most of those were relaxed by a learned potential and then loosely by DFT, which in a few left the potential's cell as it was.", "In our tests the cohesive energies of 22 transition metals missed by 0.4 eV per atom on average, and a compound carries its elements' errors in proportion.", "The states at the Fermi level are averaged over about 0.1 eV.", "A label such as La1 counts that element's sites, in the structure's order.", "The formation energy is relative to double hcp La, fcc Pd (ferromagnetic in r²SCAN, unlike the real metal; the moments lower that metal by about 10 meV per Pd atom) and grey Sn.", "Our list of phases has no other structure of this formula, so none was compared.", "r²SCAN puts grey tin, the reference for Sn, about 0.1 eV per atom too far below white tin, the metal (against the real difference in Mehl et al., arXiv:2010.07168). So a metal's formation energy can be about 0.1 eV too high for each Sn atom, as our fit to measured intermetallics also finds, with a wide scatter. That changes its energy above the hull only where elemental Sn is a competing phase."], "values": {"formation_energy_eV_per_atom": -0.838, "energy_above_hull_meV_per_atom": 43, "cohesive_energy_eV_per_atom": 4.46, "band_gap_eV": 0.0, "states_at_fermi_level_per_eV_per_atom": 0.34, "unenhanced_sommerfeld_coefficient_mJ_per_K2_per_mol_of_atoms": 0.8, "density_g_per_cm3": 7.33, "volume_Å3_per_atom": 27.95, "magnetic_order": "none", "formation_energy_with_spin_orbit_eV_per_atom": -0.839, "band_gap_with_spin_orbit_eV": 0.0, "states_at_fermi_level_with_spin_orbit_per_eV_per_atom": 0.34, "dimensions_of_bonding": 3, "is_polar": true, "nearest_neighbours_Å": {"Pd–Sn": 2.61, "Sn–Sn": 2.81, "La–Pd": 3.3, "La–Sn": 3.33}, "neighbours": {"La1": "2 Pd at 3.30 Å and 10 Sn (4 at 3.53, 4 at 3.55 and 2 at 3.63 Å)", "La2": "8 Sn (2 at 3.33 and 6 at 3.45 Å) and 4 Pd at 3.56 Å", "Pd": "3 Sn (2 at 2.61 and 1 at 2.62 Å) and 6 La (2 at 3.30 and 4 at 3.56 Å)", "Sn1": "1 Pd at 2.62 Å, 2 Sn at 2.83 Å and 6 La (4 at 3.45 and 2 at 3.63 Å)", "Sn2": "2 Pd at 2.61 Å, 1 Sn at 2.81 Å and 6 La (2 at 3.33 and 4 at 3.55 Å)", "Sn3": "3 Sn (1 at 2.81 and 2 at 2.83 Å) and 6 La (2 at 3.45 and 4 at 3.53 Å)"}, "lowest_mixture_of_other_formulas": [{"formula": "La4Pd2Sn5", "space_group": "C2/m", "share_of_atoms": 0.458, "formation_energy_eV_per_atom": -0.923, "structure_is_by_analogy": true}, {"formula": "LaPdSn2", "space_group": "Cmcm", "share_of_atoms": 0.333, "formation_energy_eV_per_atom": -0.85, "structure_is_from": "the Materials Project"}, {"formula": "La2Sn3", "space_group": "P-1", "share_of_atoms": 0.208, "formation_energy_eV_per_atom": -0.837, "structure_is_from": "the Materials Project"}], "energy_above_that_mixture_meV_per_atom": 43}, "structure": {"cell": {"a": 4.392, "b": 4.789, "c": 7.974}, "sites": [["La", "1a", 0, 0, 0], ["La", "1b", 0, 0.5, 0.4921], ["Pd", "1c", 0.5, 0, 0.3092], ["Sn", "1c", 0.5, 0, 0.6373], ["Sn", "1d", 0.5, 0.5, 0.1782], ["Sn", "1d", 0.5, 0.5, 0.8257]], "relaxed_in": "r²SCAN", "before_relaxation": {"source": "a calculated one from the Alexandria database", "space_group": "Pmm2", "cell": {"a": 4.306, "b": 4.83, "c": 8.049}, "sites": [["La", "1a", 0, 0, 0], ["La", "1b", 0, 0.5, 0.494], ["Pd", "1c", 0.5, 0, 0.3112], ["Sn", "1c", 0.5, 0, 0.6398], ["Sn", "1d", 0.5, 0.5, 0.1786], ["Sn", "1d", 0.5, 0.5, 0.8271]]}}, "notes_on_the_results": {"notes": ["No lower state came from starting with parallel spins."]}, "run_times": {"relaxation_and_ground_state": ["The learned potential PET-MAD, first guess at the structure, which DFT may not use (6 atoms): 15 s on 4 vCPUs (AMD EPYC).", "r²SCAN single point, 5 runs (6 atoms): from 15 s (192 k-points, light settings) to 36 s (540 k-points) on 4 vCPUs (Intel Xeon), summing to 2.2 min.", "r²SCAN relaxation (6 atoms, 240 k-points, 5 steps): 36 s on 4 vCPUs (Intel Xeon).", "r²SCAN single point with band energies (6 atoms, 280 k-points, bands at 240 k-points): 28 s on 16 vCPUs (Intel Xeon).", "r²SCAN single point with density of states (6 atoms, 120 k-points, 960-point k-mesh for the density of states): 35 s on 4 vCPUs (Intel Xeon).", "r²SCAN+SOC single point with density of states (6 atoms, 120 k-points, 960-point k-mesh for the density of states): 37 s on 16 vCPUs (Intel Xeon).", "Together these used 32 vCPU-minutes."]}}